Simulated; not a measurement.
{"formula": "SrCeN2", "space_group": "R-3m", "property": "quasiparticle band gap", "method": {"name": "G₀W₀ from r²SCAN with the DFT code's correction for the incomplete basis, without phonons or spin–orbit coupling, but for the values that name the coupling", "program": "The DFT code, with the basis correction from", "known_error": "In our tests on 2 compounds of Ce, G₀W₀ from r²SCAN with the basis correction and the self-energy's diagonal alone was 0.5 eV (382%) wider than the one measured band gap, of 0.13 eV. It lay 0.07 eV below one measured optical gap (2%), which an exciton can lower. Spin–orbit coupling was included in those tests."}, "notes": ["For the gap with spin–orbit coupling, each band edge is moved as the coupling moves it in r²SCAN.", "Coordinates of k are in the reciprocal axes of the conventional cell."], "structure": {"cell": {"a": 3.638, "c": 17.948}, "sites": [["Sr", "3a", 0, 0, 0], ["Ce", "3b", 0, 0, 0.5], ["N", "6c", 0, 0, 0.2357]], "relaxed_in": "r²SCAN", "starting_structure": "a measured one from the Crystallography Open Database"}, "values": {"band_gap_eV": 1.87, "gap_type": "direct", "valence_top_at": "zone-boundary point k = (0, 0.5, 1)", "conduction_bottom_at": "zone-boundary point k = (0, 0.5, 1)", "least_direct_gap_eV": 1.87, "numerical_error_eV": 0.26, "quasiparticle_weight_at_valence_top": 0.7, "quasiparticle_weight_at_conduction_bottom": 0.79, "gap_between_the_same_states_in_r²SCAN_eV": 1.57, "gap_between_the_same_states_with_bare_exchange_eV": 6.8, "band_gap_with_spin_orbit_eV": 1.77, "least_direct_gap_with_spin_orbit_eV": 1.77}, "ground_state": {"method": "r²SCAN", "program": "dft", "energy_above_hull_meV_per_atom": 0, "band_gap_eV": 1.42, "magnetic_order": "none"}, "notes_on_the_results": {"notes": ["In r²SCAN the conduction-band bottom lies elsewhere, at the zone-boundary point k = (0, 0, 1.5). G₀W₀ puts the band there 0.39 eV above its own bottom.", "On 256 k-points, with the screening and the empty bands cut off at 100 eV, G₀W₀'s gap is an unconverged 1.21 eV between the final edge states. Extrapolating the mesh, from 128 and 256 points, changes that by 0.00 eV. The DFT code's own correction for the incomplete basis, taken from two further runs on that finer mesh, one without it and one with it and with the program's own choice of bands and screening cutoff, changes it by +0.66 eV. The numerical error is about ±0.26 eV, mostly from the basis. The basis's share of that error isn't measured for this crystal, but is taken as 40% of the correction, and at least 0.25 eV.", "The compact f levels of Ce converge very slowly with the basis in GW, so where they form a band edge, the gap rests on the DFT code's correction for that basis, and may be off by a few tenths of an eV.", "An empty f level of Ce may form the conduction bottom.", "As is usual, this G₀W₀ takes only the self-energy's diagonal, and linearises the quasiparticle equation. The weights Z are from the runs without the basis correction.", "The DFT code gives the quasiparticle levels and their correction for the basis, and our own scripts extrapolate them in k-points and interpolate them onto a denser mesh of k-points."]}, "run_times": {"this_property": ["G₀W₀@r²SCAN quasiparticle energies with their ground state, 2 runs (4 atoms, 172 bands, 100 eV screening cutoff): 33 s (128 k-points) and 57 s (256 k-points) on 4 vCPUs (Intel Xeon).", "r²SCAN single point with band energies (4 atoms, 196 k-points, bands at 27 k-points): 6 s on 4 vCPUs (Intel Xeon).", "G₀W₀@r²SCAN quasiparticle energies without the basis correction, with their ground state (4 atoms, 256 k-points, 172 bands, 100 eV screening cutoff): 50 s on 4 vCPUs (AMD EPYC).", "G₀W₀@r²SCAN quasiparticle energies with the basis correction, with their ground state (4 atoms, 256 k-points, 135 bands, 100 eV screening cutoff): 95 s on 4 vCPUs (Intel Xeon).", "r²SCAN+SOC single point with band energies (4 atoms, 196 k-points, with a search for the band edges over many further k-points): 13 s on 4 vCPUs (Intel Xeon).", "Together these used 17 vCPU-minutes."]}}